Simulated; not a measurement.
{"formula": "IrSi", "space_group": "Pnma", "property": "Raman spectrum", "method": {"name": "harmonic modes at Γ, from force constants by perturbation theory in r²SCAN", "program": "The DFT code, with our own scripts for the modes and their symmetries", "known_error": "In our tests on 8 metals, half of 23 measured Raman lines were met within 2.1%, but three were 13 to 15% off."}, "notes": ["Only a few kinds of bond are examined in naming a mode's motion, so it may also stretch others.", "The lines' areas aren't calculated.", "The k-points can move a metal's low modes far: in our tests a denser mesh raised one by half in one metal, and made a large imaginary one real in another.", "Wavevectors q are in the reciprocal axes of the conventional cell.", "The values leave out spin–orbit coupling."], "caution": "Some of these results are doubtful; see the notes after them.", "structure": {"cell": {"a": 5.542, "b": 3.25, "c": 6.272}, "sites": [["Ir", "4c", 0.0012, 0.25, 0.2053], ["Si", "4c", 0.1813, 0.25, 0.563]], "relaxed_in": "r²SCAN", "starting_structure": "a measured one from the Crystallography Open Database"}, "values": {"lines_allowed_by_symmetry": 12, "strongest_line_cm-1": null, "strongest_line_percent_of_area": null, "strongest_line_efficiency_1e-9_per_cm_per_sr": null, "total_efficiency_1e-9_per_cm_per_sr": null, "lines": [{"frequency_cm-1": 85, "symmetry": "Ag", "kinetic_energy_and_motion": "Ir 100%"}, {"frequency_cm-1": 92, "symmetry": "B1g", "kinetic_energy_and_motion": "Ir 96%"}, {"frequency_cm-1": 114, "symmetry": "B3g", "kinetic_energy_and_motion": "Ir 96%"}, {"frequency_cm-1": 167, "symmetry": "Ag", "kinetic_energy_and_motion": "Ir 98%"}, {"frequency_cm-1": 172, "symmetry": "B2g", "kinetic_energy_and_motion": "Ir 100%"}, {"frequency_cm-1": 203, "symmetry": "B2g", "kinetic_energy_and_motion": "Ir 95%"}, {"frequency_cm-1": 320, "symmetry": "B1g", "kinetic_energy_and_motion": "Si 96%; stretches Ir–Si"}, {"frequency_cm-1": 331, "symmetry": "B3g", "kinetic_energy_and_motion": "Si 96%; stretches Ir–Si"}, {"frequency_cm-1": 345, "symmetry": "Ag", "kinetic_energy_and_motion": "Si 99%; stretches Ir–Si"}, {"frequency_cm-1": 363, "symmetry": "B2g", "kinetic_energy_and_motion": "Si 95%; stretches Ir–Si"}, {"frequency_cm-1": 381, "symmetry": "Ag", "kinetic_energy_and_motion": "Si 99%; stretches Ir–Si"}, {"frequency_cm-1": 422, "symmetry": "B2g", "kinetic_energy_and_motion": "Si 100%; stretches Ir–Si"}], "optical_modes_by_where_symmetry_allows_them": {"Raman": "4Ag + 2B1g + 4B2g + 2B3g", "infrared": "3B1u + B2u + 3B3u", "neither Raman nor infrared": "2Au"}}, "ground_state": {"method": "r²SCAN", "program": "dft", "energy_above_hull_meV_per_atom": 0, "magnetic_order": "none"}, "notes_on_the_results": {"notes": ["In r²SCAN the crystal has no gap, so any laser would be in resonance.", "Its harmonic spectrum, by frozen waves, has a mode of 30i cm⁻¹ at q = (0, 1/4, 1/4), so the crystal may distort at 0 K, and all of this is for the undistorted structure.", "The remaining notes are on the crystal's structure and ground state.", "Learned potentials relaxed some other structures of this formula and put them higher, and DFT didn't calculate them, so one may still be lower."]}, "run_times": {"this_property": ["r²SCAN DFPT Γ-point phonons with their ground state (8 atoms, 792 k-points): 5.4 min on 16 vCPUs (AMD EPYC)."]}}